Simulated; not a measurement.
{"property": "capture of carriers at a defect's level", "host": "wurtzite ZnO", "formula": "ZnO", "space_group": "P6_3mc", "defect": "Ag on a site of Zn next to N on a site of O", "symbol": "Ag_Zn–N_O", "level": "(+3/+2)", "series": ["Capture at the levels of Ag_Zn–N_O in wurtzite ZnO", "Capture at the (+3/+2) level of Ag_Zn in wurtzite ZnO, alone and with a neighbouring defect", "Capture at the (+3/+2) level of N_O in wurtzite ZnO, alone and with a neighbouring defect"], "method": "Every value is calculated by DFT, and not measured, in our plane-wave PAW DFT code. Each is under its method's name: the screened hybrid HSE06; DD-r²SCAN, which is r²SCAN with a share of 1/ε∞ = 0.229 of unscreened exact exchange; the middle-range hybrid HISS; or plain r²SCAN, whose gap is too narrow. The cell has 140 sites, on r²SCAN's lattice, with one mean-value k-point and smooth cutoffs centred on 510 eV (HSE06 and HISS) and 540 eV (DD-r²SCAN and r²SCAN). Each charge's start came from a search of many sites, shapes and spins in r²SCAN and HSE06, on an earlier build. HSE06 relaxed those starts. To find two states that a downhill path joins, one charge's structure is then given the other charge and relaxed. Each method relaxed both states at those spins, and followed each along the line through the minima, with closed shells kept unpolarised. Lower electronic states were searched for at both minima's structures, and not at the other points. The points take a looser SCF tolerance than the default, which moved a test's energy by under 0.2 meV. Where the carrier leaves its orbital on the defect, the difference of the two curves is extended as a straight line. Levels have Kumagai and Oba's correction (Phys. Rev. B 89, 195205), and count from that method's own band edges. The ions beyond the cell are added, as a second vibration that a point charge displaces, to the relaxation energies, Huang–Rhys factors, light, barriers and cross-sections. Cross-sections follow Alkauskas, Yan and Van de Walle (Phys. Rev. B 90, 075202), on each method's anharmonic curves. All take HSE06's electron–phonon coupling with the bands within 26 meV of the edge, uncorrected for the cell's charge, and a point charge's Sommerfeld factor at HSE06's harmonic mean mass. That analysis is by our own code. There is no spin–orbit coupling, dispersion term, vibrational entropy or narrowing of the gap by vibrations.", "lab_check": {"result": "This kind missed most of the marks that were set before it was compared with measurements. Only its levels passed. The figures are HSE06's, mostly for Si, Ge and GaN, and no gate oxide or silicon nitride was checked.", "levels": "Passed in HSE06 and DD-r²SCAN, and missed in the other two. 55 of 57 were found, and missed by 0.13 eV on average (10% of the gap), and by up to 0.67. DD-r²SCAN's missed by 0.13, HISS's by 0.18 and r²SCAN's by 0.28. Differences within a host missed by 0.14 eV, which is 90% of their mean size, though those over 0.2 eV had the right sign in 93% of pairs. The only three in oxides (Ga₂O₃ and ZnO) were all about 0.4 eV too shallow (34 to 71% of their depth). HSE06's gaps of GaN and AlN are 8% too narrow, and the other hybrids' 5 to 16% too wide. Oxides' gaps may be further off.", "relaxation_energies": "Missed. 20 were too large by 0.17 eV on average (53% of the measured mean), as an offset and not a factor, and the other hybrids' were larger still. In GaN about 0.07 eV of that comes from how the measured ones are defined. Changes within a host were good to 28%, and those over 0.1 eV had the right sign in 96% of pairs. Ten phonon energies were 37% too low, largely as they leave out the ions beyond the cell.", "light": "Missed. All 16 energies were too low, by 0.45 eV on average (17%; DD-r²SCAN's missed by 12% and HISS's by 11%) and by up to 1.3 in ZnO, though changes over 0.2 eV within a host all had the right sign. Ten widths in GaN were within 11% on average, but their order was unreliable.", "cross_sections": "Missed badly. 30 of 44 got a value. The 16 that release under three times their relaxation energy were off by a median factor of 10, and by up to 10⁵. The other 14 were off by a median factor of about 6,000, and by up to 10¹⁰ or more, nearly all too low, as were all 7 at attractive centres.", "barriers": "Missed. The cross-sections' own had a value for only 11, which missed by 0.02 eV on average, or as much as their size. Of the 16 classical barriers on the curves, 8 were under 0.1 eV, and the rest were 0.12 to 2.3 eV. So a high barrier or a small cross-section here doesn't show that the real capture is slow."}, "known_error": "A random sample, of 69 levels of 25 defects, was repeated in HSE06 in a cell about twice as large, at one k-point. In gaps over 2 eV the levels moved by 0.3% of the gap on average, the relaxation energies by 1.5% of their mean and the barriers by 5% of theirs. In narrower gaps those were 1.3%, 7% and 27%, the last mostly in a few cases. Cross-sections typically moved under twofold, but at worst by over 10⁵ (in Ge). By the later, fuller set of those repeats, about one in nine distances between the minima, and one in seven Huang–Rhys factors, moved by 10% or more. Searching 26 crossings in all coordinates changed their barriers by about 20% of their mean, and lowered 5 by over 0.1 eV. In a small cell, VASP's HSE06 repeated 172 sums of the two relaxation energies to 0.3% of their mean in the wider gaps, and to 0.5% in the narrower. In one more it ended in another electronic state, and was 55% higher. A barrier that rests on an extended curve is rough. Searching 61 defects again, with three times the random moves, found a lower state at 7 of their 183 stable charges (4%).", "definitions": "Q is the mass-weighted distance along the straight line from the higher charge's minimum (x = 0) to the lower's (x = 1). A charge's relaxation energy is its energy at the other's structure above its own minimum. Its phonon energy is from the cell's curvature along Q about that minimum, and its Huang–Rhys factor counts the phonons in its relaxation. A barrier on the curves is the least classical energy at which the two states meet, with the carrier at its band's edge. Tunnelling or a crossing off the line can make a real activation energy far lower, and a repulsive centre's field adds to it. Marcus's is (released − λ)²/4λ, for the mean relaxation energy λ, where the two are within twofold. A capture is inverted if it releases more than the final charge's relaxation energy. Light's energies are vertical ones, between the level and that band's edge. They're given where they lie in the gap and both charges keep the carrier on the defect, and don't show that it glows. A width is at half height, for a Gaussian. It takes one vibration along the line for all those in the cell, and so is narrower than they would give wherever soft and stiff ones both take part. A cross-section is for direct capture by many phonons alone, into one final structure, and is the coefficient over √(3kT/m), with the density-of-states mass. It leaves out capture through excited or hydrogen-like states, other vibrations, Auger capture and light, so a real one can be far larger. The carrier is taken to be in its band, though many oxides trap holes by themselves. A host's atom between the sites, with an empty site beside it, has sometimes just swung aside by about 1 Å, with its bonds whole. A small v is a vacancy.", "notes_with_values_in_HSE06_unless_they_name_another_method": ["Some of these results are doubtful; see the notes after them."], "band_gap_eV": {"HSE06": 2.54, "DD-r²SCAN": 3.35, "HISS": 3.46, "r²SCAN": 1.26}, "level_above_valence_band_eV": {"HSE06": 0.27, "DD-r²SCAN": 0.55, "HISS": 0.5, "r²SCAN": -0.44}, "distance_between_the_minima_u½Å": {"HSE06": 5.08, "DD-r²SCAN": 5.87, "HISS": 5.85, "r²SCAN": 4.76}, "longest_move_of_an_atom_Å": {"HSE06": 0.4, "DD-r²SCAN": 0.48, "HISS": 0.48, "r²SCAN": 0.36}, "part_of_each_relaxation_energy_from_ions_beyond_the_cell_eV": 0.21, "states": [{"charge": 3, "net_spin_μB": 1, "structure_in_HSE06": "One Ag lies 0.77 Å from a 4-fold site of Zn, with 1 N at 1.99 Å and 3 O at 2.11 to 2.36 Å. One N lies between the sites, with 1 O at 1.20 Å and 1 Ag at 1.99 Å. A 4-fold site of O is empty, 1.87 Å from the Ag and 2.19 Å from the N. Those two atoms are 1.99 Å apart. Of the host's other atoms, these have drawn apart: Zn–O from 1.97 to 2.72 Å.", "relaxation_is_a_rough_one_from_an_extended_curve_in": "r²SCAN", "relaxation_energy_eV": {"HSE06": 0.89, "DD-r²SCAN": 0.94, "HISS": 1.05, "r²SCAN": 0.6}, "phonon_energy_meV": {"HSE06": 14, "DD-r²SCAN": 12, "HISS": 14, "r²SCAN": 12}, "Huang_Rhys_factor": {"HSE06": 53.0, "DD-r²SCAN": 62.0, "HISS": 65.0, "r²SCAN": 36.0}}, {"charge": 2, "net_spin_μB": 2, "structure_in_HSE06": "One Ag lies 0.78 Å from a 4-fold site of Zn, with 1 N at 2.13 Å, 4 O at 2.25 to 2.82 Å and 1 Zn at 2.88 Å. One N lies 0.85 Å from a 4-fold site of O, with 1 O at 1.25 Å, 1 Zn at 2.05 Å and 1 Ag at 2.13 Å. A 4-fold site of O is empty, 1.47 Å from the Ag and 2.40 Å from the N. Those two atoms are 2.13 Å apart. Of the host's other atoms, these have drawn apart: Zn–O from 1.97 to 2.81 Å.", "relaxation_energy_eV": {"HSE06": 1.19, "DD-r²SCAN": 1.25, "HISS": 1.33, "r²SCAN": 0.87}, "phonon_energy_meV": {"HSE06": 22, "DD-r²SCAN": 21, "HISS": 22, "r²SCAN": 18}, "Huang_Rhys_factor": {"HSE06": 47.0, "DD-r²SCAN": 53.0, "HISS": 54.0, "r²SCAN": 41.0}}], "electron_capture": {"reaction": "Ag_Zn–N_O(+3) + e⁻ → Ag_Zn–N_O(+2)", "centre": "attractive", "energy_released_eV": {"HSE06": 2.28, "DD-r²SCAN": 2.8, "HISS": 2.96, "r²SCAN": 1.7}, "barrier_rests_on_an_extended_curve_in": "HSE06 and r²SCAN", "barrier_on_the_curves_eV": {"HISS": "not found, as the level stops moving"}, "Marcus's_barrier_eV": {"HSE06": 0.37, "DD-r²SCAN": 0.66, "HISS": 0.66, "r²SCAN": 0.32}, "emitted_light_eV": {"HSE06": 1.09, "DD-r²SCAN": 1.55, "HISS": 1.64, "r²SCAN": 0.83}, "its_width_at_0_K_eV": {"HSE06": 0.39, "DD-r²SCAN": 0.37, "HISS": 0.37, "r²SCAN": 0.37}, "doubts_on_the_cross_section": "With the coupling at Ag_Zn–N_O(+3) instead, HSE06 gives 3e-18 cm². An attractive centre often captures much faster through its hydrogen-like states.", "direct_multiphonon_cross_section_at_300_K_cm²": {"HSE06": 9.1e-17, "DD-r²SCAN": 7.1e-22, "r²SCAN": 1e-14}, "its_range_among_the_hybrids_in_decades": 5.1, "in_HSE06": {"coupling_eV_per_u½Å": 0.044, "coupling_taken_at": "Ag_Zn–N_O(+2)", "Sommerfeld_factor_at_300_K": 27.0, "coefficient_at_300_K_cm³_per_s": 2.1e-09, "cross_section_cm²": {"150 K": 1.2e-17, "450 K": 4.4e-16}, "its_activation_energy_near_300_K_eV": 0.09}}, "hole_capture": {"reaction": "Ag_Zn–N_O(+2) + h⁺ → Ag_Zn–N_O(+3)", "centre": "repulsive", "energy_released_eV": {"HSE06": 0.27, "DD-r²SCAN": 0.55, "HISS": 0.5, "r²SCAN": -0.44}, "barrier_on_the_curves_eV": {"DD-r²SCAN": 0.05, "HISS": 0.09}, "Marcus's_barrier_eV": {"HSE06": 0.14, "DD-r²SCAN": 0.07, "HISS": 0.1, "r²SCAN": 0.47}, "absorbed_light_that_frees_the_carrier_eV": {"HSE06": 1.45, "DD-r²SCAN": 1.8, "HISS": 1.82, "r²SCAN": 0.42}, "doubts_on_the_cross_section": "A point charge overstates the repulsion of so heavy or weakly screened a carrier.", "direct_multiphonon_cross_section_at_300_K_cm²": {"HSE06": 2.3e-22, "DD-r²SCAN": 9.8e-21, "HISS": 1.9e-21, "r²SCAN": "under 1e-24"}, "its_range_among_the_hybrids_in_decades": 1.6, "in_HSE06": {"coupling_eV_per_u½Å": 0.0098, "coupling_taken_at": "Ag_Zn–N_O(+3)", "Sommerfeld_factor_at_300_K": 7.1e-06, "coefficient_at_300_K_cm³_per_s": 2.1e-15, "cross_section_cm²": {"150 K": "under 1e-24", "450 K": 4.8e-21}, "its_activation_energy_near_300_K_eV": 0.22}}, "agreement_between_methods": {"the_level_lies": {"in the gap's lower half": "HSE06, DD-r²SCAN and HISS", "outside the gap": "r²SCAN"}, "the_lower_barrier_on_the_curves_is": {"the hole's": "HSE06 and DD-r²SCAN", "the electron's": "r²SCAN"}, "the_electron's_capture_is": {"inverted": "HSE06, DD-r²SCAN, HISS and r²SCAN"}, "the_hole's_capture_is": {"not inverted": "HSE06, DD-r²SCAN, HISS and r²SCAN"}, "range_of_λ_among_the_hybrids_as_percent_of_its_mean": 13}, "atoms_in_HSE06": {"orbital_that_takes_the_carrier": "By Löwdin's projections at x = 0.5 and one k-point, which can make like atoms differ, it has 31% on N1 (mostly p), 23% on Ag1 (mostly d), 16% on O1 (mostly p), 9% on O2 (mostly p) and 8% on O3 (mostly p), and 1% on the half of the atoms that is furthest from the defect.", "bonds_and_near_distances_that_change_most_Å_from_+3_to_+2": ["Zn1–N1 2.404 → 2.045", "O4–Ag1 2.363 → 2.562", "Zn5–O1 2.261 → 2.116", "O2–Ag1 2.108 → 2.253", "O3–Ag1 2.110 → 2.253", "O1–Zn4 2.255 → 2.114"], "columns": "atom | place at x = 0, in Å from the defect's middle | move to x = 1, in Å | moments at x = 0 and 1, in μB | Bader charges likewise", "nearest_atoms": ["Ag1 | -0.70 0.41 -0.68 | 0.34 -0.19 0.10 | -0.04 0.17 | 0.82 0.62", "N1 | -0.21 0.13 1.23 | 0.07 -0.05 0.30 | 0.68 1.00 | 0.12 -0.10", "O1 | -0.93 0.54 2.10 | -0.17 0.10 0.00 | 0.35 0.51 | -0.61 -0.68", "O2 | -2.49 -0.72 -0.65 | 0.04 0.08 0.03 | -0.03 0.03 | -1.22 -1.27", "O3 | -0.63 2.51 -0.66 | -0.05 -0.07 0.03 | -0.03 0.03 | -1.22 -1.27", "O4 | -0.76 0.43 -3.04 | 0.02 -0.01 -0.07 | -0.01 -0.01 | -1.27 -1.28", "Zn1 | 1.33 -0.79 2.83 | -0.07 0.05 -0.05 | 0.01 0.08 | 1.30 1.31", "Zn2 | 2.90 0.64 0.22 | -0.05 -0.01 -0.01 | 0.00 0.01 | 1.27 1.25", "Zn3 | 0.90 -2.85 0.20 | -0.02 0.05 0.00 | 0.00 0.01 | 1.27 1.26", "Zn4 | -2.65 -0.73 2.81 | 0.03 0.06 -0.04 | 0.02 0.03 | 1.31 1.32", "Zn5 | -0.71 2.67 2.83 | -0.03 -0.06 -0.04 | 0.02 0.03 | 1.31 1.32"]}, "curves_in_HSE06": {"columns": "x | Q in u½Å | the cell's energy in eV above its own minimum, of Ag_Zn–N_O(+3) | of Ag_Zn–N_O(+2). Brackets mark a point that the curve leaves out, as one charge's electrons are changing their state there or before it, and a dash one that wasn't obtained.", "points": ["-1.71 | -8.69 | 2.599 | –", "-1.32 | -6.70 | 1.428 | –", "-0.94 | -4.80 | 0.658 | (2.526)", "-0.49 | -2.49 | 0.154 | 1.736", "0.00 | 0.00 | 0.000 | 0.980", "0.25 | 1.27 | 0.036 | 0.623", "0.50 | 2.54 | 0.149 | 0.312", "0.75 | 3.81 | 0.356 | 0.087", "1.00 | 5.08 | 0.682 | 0.000", "1.33 | 6.74 | (1.242) | 0.180", "1.59 | 8.05 | – | 0.622", "1.86 | 9.44 | – | 1.416", "2.14 | 10.85 | – | 2.616"]}, "host_crystal": {"primitive_cell_Å": ["3.2354 0.0000 0.0000", "-1.6177 2.8020 0.0000", "0.0000 0.0000 5.2115"], "supercell_matrix": [[2, 4, -1], [1, -3, -1], [-4, -3, -1]], "nearest_image_Å": 12.4, "means_over_directions_in_r²SCAN": {"optical_permittivity": 4.36, "static_permittivity": 9.08, "mean_longitudinal_optical_phonon_meV": 70}, "masses_of_one_band_and_valley_in_HSE06": {"electron": {"density_of_states": 0.25, "harmonic_mean": 0.25}, "hole": {"density_of_states": 1.7, "harmonic_mean": 0.7}}}, "notes_on_the_results": {"notes_with_values_in_HSE06_unless_they_name_another_method": ["In Ag_Zn–N_O(+3), N has left its site.", "When the lowest Ag_Zn–N_O(+3) was given an electron, it relaxed to a state 0.14 eV above the lowest Ag_Zn–N_O(+2).", "In HISS the level stops moving along the line before it reaches the conduction band. An excited state, which an extended curve may follow, or other motions could still take it there, so this doesn't show that electrons are captured slowly.", "In r²SCAN the level lies outside the gap, so one of the two charges would give up its carrier to a band."]}, "run_times": ["HSE06 relaxation and search for lower electronic states in our DFT code, 4 runs (140 atoms): 24 to 40 s each on one H100.", "HSE06 in our DFT code: both charges' relaxations, the points of both curves, and the searches for lower electronic states (140 atoms): 195 s on one H100.", "HSE06 relaxation of the perfect supercell, and band edges in the primitive cell, in our DFT code (140 atoms): 13 s on one H200.", "HSE06 electron–phonon couplings with the band edges in our DFT code (140 atoms): 150 s on one H100.", "DD-r²SCAN in our DFT code: both charges' relaxations, the points of both curves, and the searches for lower electronic states (140 atoms): 273 s on one H100.", "DD-r²SCAN relaxation of the perfect supercell, and band edges in the primitive cell, in our DFT code (140 atoms): 17 s on one H200.", "HISS in our DFT code: both charges' relaxations, the points of both curves, and the searches for lower electronic states (140 atoms): 277 s on one H100.", "HISS relaxation of the perfect supercell, and band edges in the primitive cell, in our DFT code (140 atoms): 26 s on one H200.", "r²SCAN in our DFT code: both charges' relaxations, the points of both curves, and the searches for lower electronic states (140 atoms): 878 s on 32 vCPUs (Intel Xeon 6975P-C).", "r²SCAN relaxation of the perfect supercell, and band edges in the primitive cell, in our DFT code (140 atoms): 12 s on 32 vCPUs (AMD EPYC)."]}